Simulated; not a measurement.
{"formula": "BiTaF8", "space_group": "P2_1/m", "property": "band gap under pressure", "method": {"name": "r²SCAN+rVV10, from cells of slightly less and more volume with the shape and atoms relaxed, at 0 K", "program": "dft", "known_error": "In our tests of r²SCAN on nine mostly stiff crystals without moments, the gap's dE/d ln V was on average 1.0 eV from the measured one and its dE/dP 7 meV per GPa, though a soft crystal's error per GPa can be many times that."}, "notes": ["Its molecules, chains or layers are only weakly bound to one another, so the modulus, and any slope per GPa, is rough.", "The slopes leave out spin–orbit coupling, which can change them.", "The remaining notes are on the crystal's structure and ground state.", "Without spin–orbit coupling, the gap in r²SCAN+rVV10 of a compound of Pb, Bi or Po can be far wider than the real one, as it is in PbTe and Bi₂Te₃.", "With spin–orbit coupling a gap in r²SCAN+rVV10 is usually too narrow, so it needn't be nearer the real one than the gap without."], "structure": {"cell": {"a": 6.305, "b": 6.737, "c": 7.089, "beta": 104.58}, "sites": [["Bi", "2e", 0.0712, 0.25, 0.4247], ["Ta", "2e", 0.6896, 0.25, 0.8152], ["F", "2e", 0.4525, 0.25, 0.9244], ["F", "2e", 0.5016, 0.25, 0.5605], ["F", "2e", 0.8842, 0.25, 0.0727], ["F", "2e", 0.9575, 0.25, 0.7157], ["F", "4f", 0.196, 0.5338, 0.6097], ["F", "4f", 0.2777, 0.029, 0.2019]], "relaxed_in": "r²SCAN+rVV10", "starting_structure": "a guess, made by putting other elements into another crystal's structure, and relaxing or resizing it with learned potentials"}, "values": {"gap_slope_with_pressure_meV_per_GPa": -71.5, "gap_slope_with_log_volume_eV": 2.22, "least_direct_gap_slope_with_log_volume_eV": 1.91, "hydrostatic_bulk_modulus_GPa": 31.1}, "ground_state": {"method": "r²SCAN+rVV10", "program": "dft", "energy_above_hull_meV_per_atom": 10, "band_gap_eV": 5.15, "band_gap_with_spin_orbit_eV": 4.76, "magnetic_order": "none"}, "notes_on_the_results": {"notes": ["With 2% less and more volume (steps of 0.02 in ln V), and the shape and atoms relaxed, the pressure changes by +0.68 and −0.57 GPa, which is a bulk modulus of 31.1 GPa. Each 1% of volume changes a by 0.55%, b by 0.32% and c by 0.16%, and the angles too.", "The r²SCAN+rVV10 gap changes by −43 meV when squeezed and by +46 meV when stretched, so dE/d ln V is 2.22 eV and dE/dP is −71.5 meV per GPa.", "The least direct gap changes by −36 meV when squeezed and by +41 meV when stretched, so its dE/d ln V is 1.91 eV and its dE/dP is −61.5 meV per GPa."]}, "run_times": {"this_property": ["r²SCAN+rVV10 relaxation in a fixed cell, 7 runs (20 atoms, 126 k-points): from 11 s (1 step) to 33 s (6 steps) on 16 vCPUs (AMD EPYC), summing to 2.8 min.", "r²SCAN+rVV10 single point with band energies, 3 runs (20 atoms, 36 k-points, bands at 63 k-points): 10 to 13 s each on 16 vCPUs (AMD EPYC), summing to 33 s.", "Together these used 53 vCPU-minutes."]}}